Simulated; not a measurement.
{"material": "amorphous SiO₂/largely crystalline HfO₂ with an oxide layer of 75% Sr and 25% Lu", "family": "dipole layers between amorphous silica and largely crystalline hafnia", "design": {"dopant": "Sr", "codopant": "Lu", "share": 25}, "added_cations_1e14_per_cm2": {"Lu": 1.81, "Sr": 5.44}, "method": "Learned potentials made this structure. NEP89 quenched the two films, and PET-MAD relaxed them, and then, with every mass set to 25 u, melted the middle of the stack at 5000 K, held it at 3200 K for 4.5 ps, cooled it to 1400 K in 9 ps and then to 100 K, and relaxed it. r²SCAN at 500 eV (PAW, Γ point, dipole correction) then relaxed it for up to 12 steps, towards 0.12 eV/Å. Atoms tagged 0 stayed where the potentials put them, and those tagged 2 moved as one body. The undoped stacks' and crystalline oxides' values were calculated beforehand in the DFT code, with the same PAW files. A threshold shift is the vacuum step of a blank, which is the same stack with a layer of HfO₂, less this stack's.", "check_against_measurements": "This method missed its check: for six elements, differences between mean shifts were 0.32 V off, where 0.25 was allowed and predicting no change gives 0.44. That supports a large change's direction, and not its size. The other quantities are unchecked. No measured shift was compared for Lu. Measured with Sr alone, in other stacks: the most negative of five caps of unknown dose (Kirsch et al., Applied Physics Letters, 2008), whose shifts were 0.25 to 0.6 V in size (Sivasubramani et al., VLSI Symposium 2007).", "limits": "There is no silicon channel, gate metal or fixed charge, and the layer was put at the interface by hand. The potentials have no explicit long-range electrostatics. PET-MAD's energies favour large dipoles more than r²SCAN's do, so it probably exaggerates differences between layers. The slab's free faces can set its gap. The melt's height is fixed by an assumed volume for each oxide, which the added thickness mostly repeats.", "note": "This is one small glass. Its step scatters from glass to glass by 0.6 to 1.2 V, depending on the layer, so only the mean of many is a prediction. A state's shares are as the DFT code divides it among the atoms, and another division would give other shares.", "zero_of_the_shifts": "The blank only adds HfO₂ to HfO₂, which should shift nothing, yet its vacuum step lies 0.26 ± 0.05 V from that of the stack with no layer, for an unknown cause. So the zero of these shifts is unsure by about that much, and those from the blank were mostly more negative than the measured ones.", "threshold_shift_of_all_cells_V": {"mean": -1.041, "standard_error": 0.085, "cells": 128, "mean_from_the_stack_with_no_layer": -0.776}, "r2SCAN": {"vacuum_step_hafnia_less_silica_eV": -0.605, "slab_gap_eV": 4.27, "highest_filled_state_shares": {"O": 0.92, "Si": 0.03, "Hf": 0.02, "Sr": 0.01, "Lu": 0.02}, "lowest_empty_state_shares": {"O": 0.41, "Si": 0.01, "Hf": 0.58, "Sr": 0.0, "Lu": 0.0}, "threshold_shift_V": 0.057, "largest_force_left_eV_per_angstrom": 0.12, "dopants": {"Lu": {"effective_coordination_number": 4.99, "oxygen_bond_angstrom": 2.216, "share_of_its_oxygens_on_Si": 0.64, "share_of_its_oxygens_on_Hf": 0.55}, "Sr": {"effective_coordination_number": 4.63, "oxygen_bond_angstrom": 2.491, "share_of_its_oxygens_on_Si": 0.71, "share_of_its_oxygens_on_Hf": 0.58}}, "Si_O_Si_bridges": 37, "oxygens_on_one_Si": 22, "O_O_bonds": 0}, "structure_from_the_learned_potentials": {"cell_angstrom": [10.5, 10.5, 29.0], "elements": "O O Si Si O O O O O Si O O O Si Si Si O O Si O Si O O Si O Si O Si O O O O O O O Si Si O Si O Si Si Si O O O Si Si O Si O O O O Si O O Si O O O O O O Si O O O O O Si O Hf O O O O Hf Hf Hf O O O O O Hf O Hf O Hf O O O O Hf Hf O O Hf O O O Hf Hf Hf O O O O Hf O O Hf O O Hf Hf O O O O O O O O Hf O Hf O O O O Hf O O O Hf Hf O Hf O O Hf O Sr Sr O Sr Lu O O Lu O O O O Sr Sr O Sr O", "tags": "01011100010100111110101100111011011000000010000101000001101110110101001122121222111121212111222212121112122211222112112212211112111212212221121211111111111111111", "positions_angstrom": [[4.548, 9.423, 6.208], [9.977, 3.633, 9.131], [1.286, 8.733, 8.817], [0.945, 2.963, 9.473], [5.114, 3.787, 12.891], [4.076, 2.052, 11.048], [8.358, 1.677, 8.378], [8.595, 7.397, 7.671], [8.01, 4.345, 7.483], [3.538, 5.097, 9.66], [7.079, 8.586, 5.718], [0.984, 2.439, 10.976], [4.397, 6.359, 8.595], [4.321, 5.8, 7.098], [1.602, 5.432, 16.235], [4.659, 2.248, 12.566], [8.888, 8.68, 9.968], [7.137, 5.191, 11.783], [8.657, 5.802, 11.574], [0.946, 1.65, 8.36], [9.359, 7.329, 9.103], [2.76, 8.645, 8.129], [5.976, 1.467, 9.612], [6.54, 4.603, 13.175], [8.089, 6.135, 5.492], [7.242, 4.876, 6.138], [6.396, 8.72, 11.236], [4.633, 2.416, 9.573], [1.652, 10.25, 13.582], [6.336, 0.711, 5.236], [5.297, 7.082, 16.239], [3.228, 5.907, 10.983], [6.229, 2.314, 7.275], [4.144, 9.757, 12.682], [6.595, 8.544, 14.328], [0.662, 1.818, 6.749], [0.393, 9.435, 6.142], [3.767, 2.085, 8.21], [6.037, 2.273, 5.678], [2.039, 2.406, 6.173], [8.977, 3.139, 7.947], [6.831, 1.205, 8.276], [3.176, 0.13, 13.801], [0.237, 0.528, 5.843], [6.647, 10.227, 7.655], [4.456, 2.57, 5.537], [3.451, 2.866, 6.792], [8.054, 8.646, 11.374], [1.895, 8.942, 5.7], [10.294, 1.82, 16.79], [9.952, 2.892, 6.664], [6.951, 3.549, 5.166], [3.434, 4.455, 7.074], [9.718, 8.455, 5.549], [8.378, 7.651, 6.084], [4.788, 4.027, 9.606], [2.155, 4.144, 9.351], [3.227, 8.516, 6.555], [8.287, 9.945, 12.328], [9.831, 5.049, 12.291], [2.348, 6.856, 16.422], [3.613, 6.975, 6.228], [5.925, 1.327, 13.039], [6.069, 5.836, 14.213], [6.135, 9.835, 6.157], [8.827, 6.076, 9.958], [0.512, 7.299, 8.993], [8.536, 7.34, 12.202], [0.296, 9.447, 7.755], [5.799, 5.492, 6.532], [6.482, 7.167, 15.174], [1.606, 9.334, 10.247], [1.514, 0.073, 22.304], [5.348, 8.827, 21.825], [8.902, 5.23, 17.972], [0.145, 0.077, 23.777], [1.25, 6.876, 20.128], [9.351, 1.823, 23.404], [1.513, 7.073, 22.303], [9.351, 8.822, 23.407], [1.178, 0.153, 20.186], [9.205, 3.525, 19.882], [6.542, 8.784, 18.229], [6.514, 0.084, 20.203], [5.394, 7.076, 23.783], [10.287, 5.239, 19.645], [8.205, 0.073, 23.833], [5.098, 5.358, 19.799], [2.626, 1.823, 22.021], [2.612, 3.551, 18.417], [3.74, 5.287, 18.251], [7.682, 0.083, 16.292], [0.146, 7.076, 23.778], [8.205, 3.574, 23.831], [4.098, 8.822, 23.408], [6.762, 7.073, 22.309], [1.034, 2.175, 17.925], [0.098, 5.329, 21.82], [5.278, 8.924, 19.764], [7.874, 1.824, 22.021], [4.022, 7.327, 19.618], [9.253, 7.025, 19.812], [7.622, 3.582, 18.419], [1.513, 3.573, 22.304], [7.806, 7.07, 18.379], [8.205, 7.072, 23.834], [5.394, 0.075, 23.782], [7.874, 5.324, 22.02], [9.083, 8.724, 17.977], [5.036, 1.736, 19.616], [7.876, 8.823, 22.021], [5.394, 3.575, 23.783], [4.098, 5.323, 23.409], [6.544, 1.741, 18.272], [1.273, 3.589, 20.1], [4.098, 1.822, 23.41], [2.407, 7.032, 18.46], [3.936, 2.192, 17.819], [0.099, 8.828, 21.821], [5.348, 5.328, 21.826], [6.551, 7.042, 20.181], [0.145, 3.575, 23.776], [2.953, 3.574, 23.831], [0.203, 0.368, 16.311], [2.739, 4.241, 16.17], [10.418, 1.773, 19.744], [6.475, 3.655, 20.118], [6.763, 0.072, 22.31], [4.088, 10.448, 19.295], [6.869, 3.794, 16.492], [6.349, 5.43, 18.246], [2.953, 0.073, 23.832], [6.146, 9.837, 12.925], [0.098, 1.828, 21.819], [2.627, 8.824, 22.017], [9.235, 0.073, 19.738], [9.35, 5.323, 23.406], [6.762, 3.574, 22.309], [5.347, 1.829, 21.825], [7.774, 10.482, 18.241], [1.419, 8.733, 18.276], [2.952, 7.073, 23.831], [10.45, 8.898, 19.634], [2.626, 5.324, 22.019], [5.945, 1.6, 15.775], [9.354, 9.095, 15.466], [3.941, 0.036, 15.216], [2.545, 0.135, 17.233], [8.839, 4.668, 15.438], [9.992, 2.967, 15.76], [7.64, 3.768, 13.942], [4.991, 5.068, 16.473], [0.433, 5.435, 15.159], [1.131, 5.26, 17.942], [3.363, 1.804, 13.432], [9.077, 1.864, 17.948], [3.882, 8.232, 10.633], [0.343, 0.226, 11.683], [3.958, 3.513, 19.987], [1.442, 4.292, 12.626], [7.917, 6.864, 15.934]]}, "structure_after_r2SCAN": {"cell_angstrom": [10.5, 10.5, 29.0], "elements": "O O Si Si O O O O O Si O O O Si Si Si O O Si O Si O O Si O Si O Si O O O O O O O Si Si O Si O Si Si Si O O O Si Si O Si O O O O Si O O Si O O O O O O Si O O O O O Si O Hf O O O O Hf Hf Hf O O O O O Hf O Hf O Hf O O O O Hf Hf O O Hf O O O Hf Hf Hf O O O O Hf O O Hf O O Hf Hf O O O O O O O O Hf O Hf O O O O Hf O O O Hf Hf O Hf O O Hf O Sr Sr O Sr Lu O O Lu O O O O Sr Sr O Sr O", "tags": "01011100010100111110101100111011011000000010000101000001101110110101001122121222111121212111222212121112122211222112112212211112111212212221121211111111111111111", "positions_angstrom": [[4.548, 9.423, 6.208], [9.978, 3.63, 9.124], [1.286, 8.733, 8.817], [0.943, 2.961, 9.473], [4.986, 3.662, 12.725], [3.98, 1.909, 10.975], [8.358, 1.677, 8.378], [8.595, 7.397, 7.671], [8.01, 4.345, 7.483], [3.518, 5.075, 9.663], [7.079, 8.586, 5.718], [0.981, 2.436, 10.972], [4.397, 6.359, 8.595], [4.321, 5.8, 7.098], [1.379, 5.224, 15.979], [4.575, 2.105, 12.483], [8.915, 8.646, 9.997], [7.002, 5.115, 11.57], [8.548, 5.685, 11.451], [0.946, 1.65, 8.36], [9.364, 7.315, 9.094], [2.76, 8.645, 8.129], [5.982, 1.484, 9.61], [6.402, 4.497, 12.952], [8.089, 6.135, 5.492], [7.242, 4.876, 6.138], [6.395, 8.688, 11.16], [4.61, 2.39, 9.573], [1.596, 10.085, 13.426], [6.336, 0.711, 5.236], [5.02, 6.86, 16.005], [3.188, 5.893, 10.971], [6.229, 2.314, 7.275], [4.126, 9.663, 12.535], [6.446, 8.351, 14.191], [0.662, 1.818, 6.749], [0.393, 9.435, 6.142], [3.767, 2.085, 8.21], [6.037, 2.273, 5.678], [2.039, 2.406, 6.173], [8.977, 3.139, 7.947], [6.831, 1.205, 8.276], [3.115, -0.062, 13.658], [0.237, 0.528, 5.843], [6.647, 10.227, 7.655], [4.456, 2.57, 5.537], [3.451, 2.866, 6.792], [8.032, 8.547, 11.368], [1.895, 8.942, 5.7], [10.051, 1.565, 16.5], [9.952, 2.892, 6.664], [6.951, 3.549, 5.166], [3.434, 4.455, 7.074], [9.718, 8.455, 5.549], [8.378, 7.651, 6.084], [4.762, 3.999, 9.643], [2.142, 4.137, 9.318], [3.227, 8.516, 6.555], [8.275, 9.787, 12.398], [9.704, 4.879, 12.124], [2.1, 6.654, 16.174], [3.613, 6.975, 6.228], [5.87, 1.229, 12.944], [5.873, 5.7, 13.97], [6.135, 9.835, 6.157], [8.779, 6.043, 9.867], [0.512, 7.299, 8.993], [8.451, 7.196, 12.154], [0.296, 9.447, 7.755], [5.799, 5.492, 6.532], [6.243, 6.969, 14.991], [1.598, 9.345, 10.236], [1.235, -0.197, 22.015], [5.07, 8.558, 21.536], [8.67, 4.946, 17.686], [-0.134, -0.193, 23.488], [0.992, 6.58, 19.845], [9.072, 1.553, 23.115], [1.234, 6.803, 22.014], [9.072, 8.552, 23.118], [0.907, -0.097, 19.89], [8.93, 3.26, 19.616], [6.289, 8.52, 17.94], [6.246, -0.185, 19.916], [5.115, 6.806, 23.494], [10.03, 4.968, 19.362], [7.926, -0.197, 23.543], [4.84, 5.104, 19.514], [2.347, 1.553, 21.731], [2.364, 3.285, 18.151], [3.482, 5.022, 17.977], [7.394, -0.14, 16.002], [-0.133, 6.806, 23.488], [7.926, 3.304, 23.542], [3.819, 8.552, 23.119], [6.483, 6.804, 22.02], [0.789, 1.914, 17.631], [-0.181, 5.059, 21.53], [5.022, 8.665, 19.476], [7.595, 1.554, 21.732], [3.769, 7.07, 19.337], [9.0, 6.76, 19.516], [7.361, 3.317, 18.154], [1.234, 3.304, 22.014], [7.549, 6.813, 18.099], [7.926, 6.802, 23.544], [5.115, -0.195, 23.492], [7.595, 5.054, 21.731], [8.827, 8.48, 17.693], [4.774, 1.47, 19.346], [7.597, 8.553, 21.732], [5.115, 3.305, 23.494], [3.819, 5.053, 23.12], [6.298, 1.482, 18.021], [1.003, 3.326, 19.808], [3.82, 1.552, 23.121], [2.15, 6.785, 18.205], [3.693, 1.946, 17.523], [-0.18, 8.558, 21.531], [5.069, 5.058, 21.536], [6.286, 6.783, 19.894], [-0.134, 3.305, 23.486], [2.674, 3.304, 23.542], [-0.075, 0.097, 16.038], [2.522, 4.056, 15.81], [10.156, 1.517, 19.454], [6.196, 3.389, 19.836], [6.484, -0.198, 22.02], [3.836, 10.185, 18.992], [6.617, 3.545, 16.22], [6.102, 5.169, 17.973], [2.674, -0.197, 23.542], [6.115, 9.747, 12.872], [-0.181, 1.558, 21.529], [2.348, 8.554, 21.728], [8.963, -0.168, 19.445], [9.071, 5.053, 23.116], [6.483, 3.304, 22.02], [5.068, 1.559, 21.536], [7.516, 10.212, 17.943], [1.159, 8.476, 18.03], [2.674, 6.803, 23.541], [10.171, 8.65, 19.348], [2.347, 5.054, 21.73], [5.589, 1.378, 15.647], [9.064, 8.863, 15.137], [3.829, -0.27, 15.08], [2.272, -0.154, 16.943], [8.634, 4.441, 15.284], [9.807, 2.71, 15.448], [7.532, 3.681, 13.679], [4.738, 4.832, 16.191], [0.188, 5.25, 14.924], [0.9, 4.988, 17.646], [3.338, 1.631, 13.409], [8.827, 1.631, 17.644], [3.857, 8.186, 10.581], [0.25, 0.232, 11.63], [3.679, 3.239, 19.718], [1.323, 4.277, 12.632], [7.655, 6.629, 15.774]]}, "run_times": ["melt and quench of 2 cells with the learned potential PET-MAD, 64 runs (161 atoms): 2,335 to 5,266 s each on 4 vCPUs (AMD EPYC, Intel Xeon).", "r²SCAN relaxation, 128 runs (161 atoms): 110 to 1,275 s each on 16 vCPUs (AMD EPYC, Intel Xeon).", "HSE06 single point, 4 runs (161 atoms): 382 to 676 s each on 16 vCPUs (AMD EPYC)."]}